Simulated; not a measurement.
{"formula": "C13H15BrF4N2", "space_group": "Cc", "property": "band gap", "method": {"name": "HSE06, without phonons or spin–orbit coupling, but for the values that name the coupling", "program": "dft", "known_error": "In our tests on crystals of molecules or rare-gas atoms, HSE06's gap was 2 to 4.6 eV narrower than our G₀W₀'s and 3.8 narrower than one measured band gap, though 0.3 above one edge of absorption."}, "notes": ["Coordinates of k are in the reciprocal axes of the conventional cell."], "structure": {"cell": {"a": 10.625, "b": 10.4, "c": 12.476, "beta": 111.87}, "sites": [["C", "4a", 0, 0.0195, 0], ["C", "4a", 0.0614, 0.2349, 0.9489], ["C", "4a", 0.16, 0.1932, 0.7967], ["C", "4a", 0.1673, 0.1805, 0.9098], ["C", "4a", 0.2405, 0.4687, 0.3072], ["C", "4a", 0.2474, 0.3917, 0.49], ["C", "4a", 0.2592, 0.1438, 0.7613], ["C", "4a", 0.281, 0.1182, 0.9866], ["C", "4a", 0.3542, 0.293, 0.4877], ["C", "4a", 0.3706, 0.0801, 0.8381], ["C", "4a", 0.3636, 0.3862, 0.3118], ["C", "4a", 0.3802, 0.0683, 0.9512], ["C", "4a", 0.3799, 0.4278, 0.9804], ["H", "4a", 0.0163, 0.3207, 0.8998], ["H", "4a", 0.0516, 0.0461, 0.0905], ["H", "4a", 0.0699, 0.021, 0.4637], ["H", "4a", 0.1051, 0.2592, 0.0404], ["H", "4a", 0.1477, 0.3467, 0.454], ["H", "4a", 0.1475, 0.4134, 0.2664], ["H", "4a", 0.2367, 0.4446, 0.7567], ["H", "4a", 0.2675, 0.4212, 0.5788], ["H", "4a", 0.3069, 0.2118, 0.4317], ["H", "4a", 0.3322, 0.294, 0.2683], ["H", "4a", 0.3835, 0.3902, 0.0633], ["H", "4a", 0.3869, 0.3478, 0.9263], ["H", "4a", 0.4175, 0.2616, 0.5744], ["H", "4a", 0.4299, 0.4384, 0.2779], ["H", "4a", 0.4487, 0.0429, 0.8103], ["N", "4a", 0.2497, 0.493, 0.9229], ["N", "4a", 0.4463, 0.3567, 0.4364], ["Br", "4a", 0.0616, 0.1572, 0.2776], ["F", "4a", 0.0548, 0.2556, 0.7191], ["F", "4a", 0.2449, 0.1588, 0.651], ["F", "4a", 0.297, 0.107, 0.0979], ["F", "4a", 0.4867, 0.0086, 0.0296]], "relaxed_in": "r²SCAN+rVV10", "starting_structure": "a measured one from the Crystallography Open Database"}, "values": {"band_gap_eV": 4.13, "gap_type": "direct", "valence_top_at": "zone-boundary point k = (0.5, 0.5, 0)", "conduction_bottom_at": "zone-boundary point k = (0.5, 0.5, 0)", "least_direct_gap_eV": 4.13, "band_gap_with_spin_orbit_eV": 4.04}, "ground_state": {"method": "r²SCAN+rVV10", "program": "dft", "energy_above_hull_meV_per_atom": 299, "band_gap_eV": 3.29, "magnetic_order": "none"}, "notes_on_the_results": {"notes": ["The conduction bands are as low at the zone-boundary point k = (0.5, 0.5, −0.5), to within 0.01 eV.", "The gap with spin–orbit coupling is HSE06's, less the 0.09 eV that the coupling takes from the gap in r²SCAN on this structure.", "The remaining notes are on the crystal's structure and ground state.", "Its volume ends 5% smaller than in the measured structure from which it began. The calculation leaves out thermal and zero-point expansion."]}, "run_times": {"this_property": ["HSE06 single point with band energies (70 atoms, 9 k-points, bands at 5 k-points): 64 s on 16 vCPUs (Intel Xeon).", "r²SCAN single point, 2 runs (70 atoms): 9 s (18 k-points) and 25 s (75 k-points) on 16 vCPUs (AMD EPYC).", "r²SCAN single point with band energies, 2 runs (70 atoms, 18 k-points): 22 s (bands at 29 k-points) and 89 s (bands at 54 k-points) on 16 vCPUs.", "r²SCAN+SOC single point with band energies (70 atoms, 18 k-points, with a search for the band edges over many further k-points): 2.8 min on 16 vCPUs (AMD EPYC).", "Together these used 1.7 vCPU-hours.", "Of these, the runs added for a study of the band edges with spin–orbit coupling (methods run: r²SCAN, r²SCAN+SOC) used 84 vCPU-minutes.", "A calculation may also rest on runs that weren't added for it."]}}